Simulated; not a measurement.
{"material": "amorphous In₆₁Si₂₈Sn₁₁ oxide", "nominal_atomic_percent": {"In": 22.63, "O": 62.89, "Si": 10.39, "Sn": 4.08}, "how_its_cells_were_made": "The learned potential PET-MAD-S 1.6 cooled 6 melts of about 98 atoms (starting temperature 3300 to 4000 K) at 72 to 88 K/ps, with its pressure corrected to DFT's, to 45% of their starting temperature, and then to 300 K in a few ps. VASP, in r²SCAN+rVV10 without spin, then relaxed each glass's atoms and volume at 0 K. Springs kept the hot anions from pairing. So fast a quench leaves more disorder than a real glass has, and the composition may really crystallise or unmix.", "cell": "Number 4 of 6. One cell's values scatter about the glass's.", "atoms_in_the_cell": {"In": 22, "O": 61, "Si": 10, "Sn": 4}, "structure": {"method": "A learned potential's quench, last relaxed in r²SCAN+rVV10 by our DFT code.", "cubic_cell_side_angstrom": 10.918, "positions_angstrom": {"In": [[1.72, 10.7, 0.26], [4.6, 9.8, 1.27], [4.23, 5.16, 5.37], [7.45, 8.23, 6.57], [6.73, 10.41, 3.77], [10.54, 1.56, 6.02], [2.37, 7.5, 3.59], [6.54, 2.7, 5.32], [1.11, 5.11, 5.84], [9.28, 3.92, 4.5], [10.18, 0.65, 9.27], [4.79, 4.39, 10.7], [5.43, 10.63, 7.26], [10.64, 8.59, 7.53], [10.57, 9.99, 2.86], [3.34, 2.18, 5.6], [1.83, 3.15, 8.53], [4.71, 2.29, 2.37], [2.59, 7.04, 10.61], [5.41, 7.32, 9.11], [7.58, 7.84, 1.45], [1.99, 10.83, 7.52]], "O": [[9.14, 8.39, 2.71], [1.77, 8.82, 7.25], [2.79, 6.9, 5.78], [5.68, 2.58, 0.41], [2.77, 4.17, 6.58], [3.37, 7.12, 8.48], [6.87, 1.89, 3.13], [9.43, 8.63, 5.89], [1.23, 1.21, 9.56], [1.74, 1.82, 6.86], [8.85, 2.36, 9.21], [0.39, 0.69, 1.59], [10.66, 3.36, 7.6], [0.55, 8.96, 1.16], [7.31, 6.01, 2.27], [6.46, 6.57, 7.38], [5.69, 4.21, 6.66], [2.18, 6.34, 1.68], [9.52, 2.65, 2.86], [3.74, 0.03, 8.58], [8.8, 8.16, 8.43], [6.84, 10.02, 5.73], [0.21, 9.58, 9.61], [8.34, 10.62, 9.62], [4.45, 8.76, 6.76], [3.6, 3.04, 9.56], [10.33, 5.68, 4.78], [0.56, 8.31, 4.04], [8.61, 0.08, 2.98], [4.77, 0.26, 3.28], [8.6, 2.32, 5.65], [3.02, 10.8, 5.44], [8.43, 1.61, 0.84], [2.63, 1.45, 3.44], [3.47, 0.82, 0.82], [5.19, 1.38, 6.09], [0.24, 6.38, 7.6], [6.14, 9.0, 2.37], [10.67, 10.86, 7.35], [9.06, 8.57, 10.91], [5.83, 10.88, 10.87], [4.6, 3.27, 4.3], [2.45, 5.29, 3.89], [7.29, 4.5, 4.36], [0.34, 7.08, 10.21], [6.06, 1.51, 8.72], [1.57, 5.01, 9.52], [4.53, 6.42, 10.83], [3.1, 9.06, 0.02], [9.8, 4.94, 9.48], [6.56, 9.19, 8.38], [7.69, 7.04, 4.71], [6.8, 8.11, 10.47], [2.94, 9.47, 3.01], [0.18, 0.55, 4.27], [3.77, 4.13, 1.71], [5.26, 6.3, 4.06], [0.42, 3.22, 4.81], [6.2, 4.95, 9.27], [8.15, 4.4, 7.54], [1.19, 3.77, 2.06]], "Si": [[2.4, 4.81, 2.29], [7.88, 8.99, 9.51], [9.32, 3.75, 8.46], [3.13, 7.92, 7.06], [0.21, 5.8, 9.13], [6.63, 4.97, 7.73], [8.34, 1.6, 2.44], [10.65, 8.53, 10.77], [3.24, 10.84, 3.87], [6.81, 5.97, 3.8]], "Sn": [[7.24, 1.34, 10.28], [4.42, 1.27, 9.98], [0.67, 2.1, 3.01], [9.67, 7.47, 4.34]]}}, "density": {"method": "The volume that VASP's r²SCAN+rVV10 gave after the learned potential's quench.", "known_error": "It was 4% from the measured density (root mean square) in 45 oxide glasses and dense films.", "g_per_cm3": 5.43}, "thermal_conductivity": {"method": "Calculated by the harmonic theory of Allen and Feldman, in r²SCAN+rVV10 without spin, by our plane-wave PAW DFT code. That relaxed the cell's atoms again at its volume, to 0.003 eV/Å, and found its force constants by perturbation theory, at 500 eV and Γ. They were interpolated to 4×4×4 wavevectors, with the long-ranged forces of the Born charges. A mode's diffusivity sums its couplings to the others by the heat flux, and we gave that sum's delta function a Gaussian's standard deviation of 1.2 meV, which is four spacings of the lower half of the modes. The modes have Bose–Einstein statistics, and the structure is frozen at every temperature. Anharmonicity, the long free paths of sound waves, any electrons' heat and a film's interfaces are left out.", "known_error": "It usually reads low, and it failed its check on films. For about 55 bulk oxide glasses at room temperature, it gave a median 0.8 of the measured value, and 0.65 to 1.1 for eight in ten. About a quarter of those were measured as diffusivities, which we multiplied by our own heat capacities. For 19 oxide and nitride films the median was 0.8 too, but that range was 0.5 to 1.6, and it predicted the changes between one laboratory's films no better than assuming none. In–Zn and In–Ga–Zn oxides read 0.45 to 0.75, and no oxide of Hf or Zr could be checked. Other temperatures are nearly unchecked, and the cold values can be much lower still, as Si₃N₄'s was at 100 K.", "at_300_k_w_per_m_k": 0.619, "along_x_y_and_z_at_300_k_w_per_m_k": [0.676, 0.623, 0.557], "by_temperature_w_per_m_k": {"100 K": 0.365, "150 K": 0.469, "200 K": 0.538, "250 K": 0.586, "300 K": 0.619, "400 K": 0.661, "500 K": 0.685, "600 K": 0.7}}, "dielectric_response": {"method": "Perturbation theory in r²SCAN+rVV10 by our DFT code, on a shifted 2×2×2 mesh, with the ions' part from the harmonic modes at Γ. One soft mode can dominate that part in a cell.", "known_error": "These weren't themselves checked against measurements. In 356 oxide cells both constants were a median 2% above those of a method in VASP, whose static constant erred by about 25% against measured oxides. That one was 1.6 to 1.8 times too high for five of nine films with much La or Zr, and only 0.4 to 0.6 of the four highest measured constants, those of Nb₂O₅, SrTa₂O₆, LaLuO₃ and a bismuth borate.", "electronic_dielectric_constant": 3.54, "static_dielectric_constant": 12.0, "mean_born_charges_e": {"In": 3.24, "O": -1.96, "Si": 3.3, "Sn": 3.78}}, "run_times": ["r²SCAN+rVV10 relaxation, perturbation theory with a field and Allen–Feldman sums in our DFT code (97 atoms): 507 s on 16 vCPUs (AMD EPYC)."]}